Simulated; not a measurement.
{"formula": "Cs2TlPaS4", "space_group": "P2/m", "property": "band gap under pressure", "method": {"name": "r²SCAN+rVV10, from cells of slightly less and more volume with the shape and atoms relaxed, at 0 K", "program": "dft", "known_error": "In our tests of r²SCAN on nine mostly stiff crystals without moments, the gap's dE/d ln V was on average 1.0 eV from the measured one and its dE/dP 7 meV per GPa, though a soft crystal's error per GPa can be many times that."}, "notes": ["The slopes leave out spin–orbit coupling, which can change them.", "The remaining notes are on the crystal's structure and ground state.", "Few compounds of Pa have been made, so a missing competing phase is likelier than usual.", "The gap in r²SCAN+rVV10 is typically 20 to 30% too narrow, by our tests.", "With spin–orbit coupling a gap in r²SCAN+rVV10 is usually too narrow, so it needn't be nearer the real one than the gap without."], "structure": {"cell": {"a": 7.76, "b": 4.198, "c": 8.2, "beta": 106.99}, "sites": [["Cs", "1a", 0, 0, 0], ["Cs", "1e", 0.5, 0.5, 0], ["Tl", "1f", 0, 0.5, 0.5], ["Pa", "1g", 0.5, 0, 0.5], ["S", "2m", 0.2879, 0, 0.686], ["S", "2n", 0.3064, 0.5, 0.3179]], "relaxed_in": "r²SCAN+rVV10", "starting_structure": "a calculated one from the Alexandria database"}, "values": {"gap_slope_with_pressure_meV_per_GPa": -106, "gap_slope_with_log_volume_eV": 3.51, "least_direct_gap_slope_with_log_volume_eV": 3.01, "hydrostatic_bulk_modulus_GPa": 33.2}, "ground_state": {"method": "r²SCAN+rVV10", "program": "dft", "energy_above_hull_meV_per_atom": 11, "band_gap_eV": 1.28, "band_gap_with_spin_orbit_eV": 1.01, "magnetic_order": "none"}, "notes_on_the_results": {"notes": ["With 2% less and more volume (steps of 0.02 in ln V), and the shape and atoms relaxed, the pressure changes by +0.69 and −0.63 GPa, which is a bulk modulus of 33.2 GPa. Each 1% of volume changes a by 0.40%, b by 0.30% and c by 0.35%, and the angles too.", "The r²SCAN+rVV10 gap changes by −72 meV when squeezed and by +69 meV when stretched, so dE/d ln V is 3.51 eV and dE/dP is −105.7 meV per GPa.", "The least direct gap changes by −62 meV when squeezed and by +59 meV when stretched, so its dE/d ln V is 3.01 eV and its dE/dP is −90.7 meV per GPa."]}, "run_times": {"this_property": ["r²SCAN+rVV10 relaxation in a fixed cell, 9 runs (8 atoms, 150 k-points): from 8 s (2 steps) to 23 s (4 steps) on 16 vCPUs (Intel Xeon), summing to 2.2 min.", "r²SCAN+rVV10 single point with band energies, 3 runs (8 atoms, 36 k-points, bands at 63 k-points): 20 to 21 s each on 4 vCPUs (Intel Xeon), summing to 61 s.", "Together these used 40 vCPU-minutes."]}}